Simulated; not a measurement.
{"formula": "CmPoCl", "space_group": "Pnma", "property": "Bader charges", "method": {"name": "r²SCAN+rVV10, with Bader's analysis of the density", "program": "our DFT code", "known_error": "In our tests on over 100 crystals, our DFT code's and VASP's mean charges of an element differed by 0.01 e in the median, and by about 0.3 e at most, in perchlorates, where our DFT code's match a calculation with all the electrons."}, "notes": ["A Bader charge is not an oxidation state: in a salt it's usually smaller, and in an alloy it also counts how the atoms share the space.", "Our own script averages the atoms' charges, and gives any maximum of the density on a bond between two like atoms of a non-metal or metalloid to those atoms.", "The values leave out spin–orbit coupling.", "The remaining notes are on the crystal's structure and ground state.", "Nearly all the compounds of Cm and Po from which the hull is built are copies of like elements' compounds, so a missing competing phase is likelier than usual.", "The ground state's band edges weren't searched for again with spin–orbit coupling, so its gap with that may be too wide. The ground state's two gaps alone don't show whether spin–orbit coupling has inverted the bands.", "Without spin–orbit coupling, the gap in r²SCAN+rVV10 of a compound of Pb, Bi or Po can be far wider than the real one, as it is in PbTe and Bi₂Te₃.", "With spin–orbit coupling a gap in r²SCAN+rVV10 is usually too narrow, unless the bands are inverted, so it needn't be nearer the real one than the gap without.", "r²SCAN+rVV10 can choose the wrong magnetic order, or give one to a crystal that really has none."], "values": {"mean_charges_e": {"Cm": 1.74, "Po": -0.96, "Cl": -0.78}, "mean_basin_volumes_Å3": {"Cm": 20.7, "Po": 38.3, "Cl": 23.6}}, "structure": {"cell": {"a": 7.89, "b": 4.437, "c": 9.438}, "sites": [["Cm", "4c", 0.2298, 0.25, 0.1302], ["Po", "4c", 0.4631, 0.25, 0.8343], ["Cl", "4c", 0.3651, 0.25, 0.442]], "relaxed_in": "r²SCAN+rVV10", "starting_structure": "a guess, made by putting other elements into another crystal's structure, with its cell estimated from like compounds, by learned potentials and a fit to DFT's volumes"}, "ground_state": {"method": "r²SCAN+rVV10", "program": "our DFT code", "energy_above_hull_meV_per_atom": 16, "magnetic_order": "antiferromagnetic"}, "notes_on_the_results": {"notes": ["The remaining notes are on the crystal's structure and ground state.", "The crystal lies 16 meV per atom above another structure of this formula, one built by analogy in space group P4/nmm."]}, "run_times": {"this_property": ["Our DFT code, r²SCAN+rVV10 single point with Bader charges (24 atoms, 72 k-points, spin-polarised): 2.6 min on 16 vCPUs (Intel Xeon)."]}}